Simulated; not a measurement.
{"title": "A matched pair for the selective deposition of Ru: RuO₄, with no inhibitor, on Ru(0001) and on fluorinated Al₂O₃", "precursor": "RuO₄ [ruthenium tetroxide]", "co-reactant": "H₂ [hydrogen]", "series": ["Selective deposition: each precursor, with no inhibitor, on two surfaces. The first is bare Ru(0001), and the second is amorphous Al₂O₃ with 7.2 F per nm²", "Selective deposition: RuO₄ [ruthenium tetroxide], with no inhibitor, on two surfaces. The first is bare Ru(0001), and the second is each member in turn"], "method": "Plane-wave PAW DFT, on periodic slabs. Learned potentials quenched any glass and proposed the poses and paths, and r²SCAN+rVV10 refined the lowest, so it gives the structures, bond lengths and charges. The other functionals' energies are single points on those structures, with hybrids only where the slab has a gap. A lower pose or path may exist, and only a few sorts of first reaction were searched.", "known_errors": "Such calculations failed our test of whether they predict a measured selectivity. A kinetic rule, which we fixed beforehand, turned their energies into a call of growth on one surface, on the other, or with no selectivity. It was right for 22 of 50 published cases (44%), where always saying “no selectivity” is right for 25. Of the 25 selective cases it got 6 and had 3 backwards, and it called 9 of the other 25 selective. Where all the functionals agreed it was right for 19 of 38. On 24 further cases it got 11, as does that same guess. This tests the slabs, the energies and that rule together, and says nothing of any one energy's accuracy. The simpler comparisons of rates that are given here weren't tested themselves, and neither they nor the methods' agreement should be read as a forecast of whether or where a film grows. Each surface is one small, ideal patch, which is taken to stay as it is. A rate is that of the most reactive site that was found, however scarce, so a face with few such sites can seem as reactive as one with many. Steps, grain boundaries, dirt, later reactions, the precursor's decomposition in the gas and the growth of nuclei are left out, so a ratio of first steps' rates isn't a film's selectivity. This method's transition states missed our check against measurements: r²SCAN+rVV10 put 18 of 19, mostly of small molecules on silicon and metals, lower against the gas than experiments do, and was off by 0.38 eV on average (76% of their mean size, or 3.7 decades in a rate at 250 °C), and rev-vdW-DF2 by 0.30 eV (59%). A second check judged r²SCAN+rVV10's mean errors by pass marks that we fixed beforehand. Its measurements are mostly of small molecules, and its desorptions mostly of weakly bound ones, near 200 K. The 55 free-energy barriers to desorption from metals were 22% off, mostly too high, which passes, but is no better than guessing one value for all (rev-vdW-DF2 was 30% off, mostly too low, and misses). Without Au and Ag r²SCAN+rVV10's error is 32%, which would miss. The 31 on bare oxides and graphite were 18% off, which passes (rev-vdW-DF2 was 29% off, and misses). The 20 prefactors of desorption were 1.5 decades off, mostly too high, which only just passes, but is no better than guessing one value for all. The 16 free-energy barriers to a first reaction on metals were 26% off, mostly too low, which misses (rev-vdW-DF2 was 26% off, mostly too low, and misses). The 14 free-energy barriers to a layer's decomposition on metals were 51% off, mostly too high, which misses, and is no better than guessing one value for all (rev-vdW-DF2 was 50% off, and misses). The worst was four times too high, in a perfect layer that left its fragments no free site, and 3 more layers gave no value. The 10 chances that a precursor reacts at a collision were 4.2 decades off, too high in 8, which misses, and is no better than guessing one value for all (rev-vdW-DF2 was 4.0 decades off, too high in 8, and misses). About half of those references are our estimates from the dose that saturates a face, whereas the calculation is for its best site. The 12 chances that H₂ or CH₄ reacts at a collision with a metal were 1.6 decades off, too high in 12, which passes (rev-vdW-DF2 was 1.0 decades off, too high in 10, and passes). The 43 full layers' densities were 27% off, which misses. On metals the outcome was right for 42 of 43 molecules that react on heating, and 18 of 27 that leave whole, which misses. Another 5 of its slowest cases hadn't ended. No rate was checked for a precursor of Mo, Ru or Hf, on a native oxide, or for any precursor on a layer. The fluorinated Al₂O₃ slab isn't in its lowest form. The values here count from the slab as it was prepared, unless they say otherwise.", "definitions": "Energies are electronic ones, in eV, with no zero-point term. A binding energy, a top and a reaction energy count from the surface and the molecule apart, and are negative where they lie lower. A reaction's top is its highest saddle, or what stands in for one, and its products may lie higher still. Its barrier is that top above the whole molecule's bound state, as it's given. No barrier was searched between that state and the gas or a path's start, so the desorption barrier is taken as the binding's size. A reaction's values are those of the site where its path was followed, and its product may lie lower at another. A table of the fastest reaction's rates takes each method's own fastest at each temperature. A star marks what is bound to the surface, and ·H a molecule or ligand that has taken up a hydrogen.", "rates": {"about": "Rates are by transition-state theory, from each named method's energies on r²SCAN+rVV10's structures, with a value for each temperature. The spread is the range of the methods' logarithms. rev-vdW-DF2 and optB88-vdW are close kin, so their agreement shows little. Gases are ideal, with their translation, rigid rotation, symmetry number and spin. Calculated vibrations are r²SCAN+rVV10's harmonic ones, of the whole molecule and of the surface's light atoms that it engages. A small imaginary one counts as real, and any under 50 cm⁻¹ is raised to that. Every site is taken to cover 0.2 nm², to match the calculated one, to ignore its neighbours and to trap each molecule that strikes it while it's empty. Desorption follows from that by detailed balance. “At once” marks a constant over kT/h, about 10¹³ s⁻¹, where this theory fails and no spread is given. A reaction's rate is how fast an unreacted site is converted for good, if that were its only reaction. A product can fall back until its by-product leaves, or until a further step uses it up, which is assumed to take a second. Only the time that a site spends unreacted is counted, so a rate can exceed that step's. An H atom that splits off an arriving molecule on a metal is assumed not to return. The rate includes the wait for a molecule, so it can't exceed the collisions, and methods that all reach that limit may still differ on the barrier. Tunnelling, other conformers and a weakly bound molecule's free gliding are left out, so the spread isn't the whole error. These are single steps on an ideal face, and not rates of growth.", "celsius": [150, 250, 350], "pressures_Pa": {"precursor": 10, "co-reactant": 100}}, "surfaces": {"Ru(0001)": {"is": "bare Ru(0001)", "work_function_eV": {"r²SCAN+rVV10": 5.15}}, "fluorinated Al₂O₃": {"is": "amorphous Al₂O₃ with 7.2 F per nm²", "note": "This is one patch of 1.1 nm² of one glass, whose sites differ from each other and from other patches'.", "slab's_band_edges_from_the_vacuum_eV": {"r²SCAN+rVV10": {"highest_filled": -8.38, "lowest_empty": -3.87}, "HSE06-D3(BJ)": {"highest_filled": -9.28, "lowest_empty": -3.71}}}}, "precursor_on_the_clean_surfaces": {"Ru(0001)": {"cell": "1.01 nm², 64 atoms before the gas, 3×3 k-points and 540 eV", "doubts": ["Some of these results are doubtful; see the notes after them."], "whole_molecule": {"held_by": "9 bonds between its O and the face's Ru and 1 bond between its Ru and the face's Ru", "shortest_distances_Å": {"its O to the face's Ru": 2.13, "its Ru to the face's Ru": 2.78}, "its_most_stretched_bond": "Ru–O, by 17%", "bader_charge_of_the_bound_molecule_e": -1.9, "binding_energy_eV": {"r²SCAN+rVV10": -4.76, "rev-vdW-DF2": -4.09, "optB88-vdW": -4.15, "spread": "0.67 eV (14%)"}, "vibrations": "calculated", "desorption": {"log10_prefactor_per_second_at_250_C": 16.8, "log10_rate_constant_per_second": {"r²SCAN+rVV10": [-39.2, -28.5, -21.2], "rev-vdW-DF2": [-31.1, -21.9, -15.7], "optB88-vdW": [-31.9, -22.5, -16.2], "spread": [8.1, 6.6, 5.5]}}}, "fastest_reaction_by_r²SCAN+rVV10_at_250_C": {"equation": "RuO₄ → RuO₃* + O*", "doubts": ["Some of these results are doubtful; see the notes after them."], "sort": "scission of its Ru–O bond", "lengths_at_its_top_Å": {"Ru–O, parting": 2.31}, "bader_charge_of_the_gas's_atoms_at_its_end_e": -2.4, "barrier_eV": "Its top lies below the bound state that is given.", "top_eV": {"r²SCAN+rVV10": -5.26, "rev-vdW-DF2": -4.54, "optB88-vdW": -4.56, "spread": "0.72 eV (14%)"}, "reaction_energy_eV": {"r²SCAN+rVV10": -5.64, "rev-vdW-DF2": -4.83, "optB88-vdW": -4.86, "spread": "0.81 eV (14%)"}, "vibrations": "calculated", "notes_on_the_results": {"doubts": ["One of its bonds parts where no saddle was located, so its saddle is that of another stage.", "Its reaction energy is that of a lower form of the product, to which no way was calculated."]}}, "log10_rate_of_the_fastest_reaction_per_site_per_second": {"r²SCAN+rVV10": [4.3, 4.3, 4.2], "rev-vdW-DF2": [4.3, 4.3, 4.2], "optB88-vdW": [4.3, 4.3, 4.2], "spread": [0.0, 0.0, 0.0]}, "notes_on_the_results": {"doubts": ["The search for poses also met a reacted state (RuO₄ → RuO₂* + O* + O*) at about -6.7 eV in r²SCAN+rVV10, below the bound molecule and every product on the surface that is given. No path to it is given, so the molecule may be held more firmly than these values and rates suggest.", "One of its paths starts from a minimum at about -5.3 eV in r²SCAN+rVV10, which lies below the bound molecule but wasn't counted as whole. A molecule that settles there is held more firmly, and may face higher barriers, than is given."]}}, "fluorinated Al₂O₃": {"cell": "1.11 nm², 103 atoms before the gas, 1×1 k-points and 570 eV", "whole_molecule": {"held_by": "1 bond between its O and the face's Al", "shortest_distances_Å": {"its O to the face's Al": 1.98}, "bader_charge_of_the_bound_molecule_e": -0.02, "binding_energy_eV": {"r²SCAN+rVV10": -0.94, "rev-vdW-DF2": -0.76, "optB88-vdW": -0.9, "HSE06-D3(BJ)": -0.91, "spread": "0.18 eV (19%)"}, "vibrations": "calculated", "desorption": {"log10_prefactor_per_second_at_250_C": 16.0, "log10_rate_constant_per_second": {"r²SCAN+rVV10": [6.1, 8.0, 9.3], "rev-vdW-DF2": [8.4, 9.9, 10.8], "optB88-vdW": [6.6, 8.5, 9.7], "HSE06-D3(BJ)": [6.5, 8.4, 9.6], "spread": [2.3, 1.9, 1.5]}}}, "fastest_reaction_by_r²SCAN+rVV10_at_250_C": {"equation": "F* + RuO₄ → RuO₄F*, bound by one of its O in the place of that F", "doubts": ["Some of these results are doubtful; see the notes after them."], "sort": "insertion of its Ru=O into the face's bond to F", "lengths_at_its_top_Å": {"F–Al, parting": 2.23, "Ru–F, forming": 2.47, "O–Al, forming": 1.89}, "bader_charge_of_the_gas's_atoms_at_its_end_e": -0.06, "barrier_eV": {"r²SCAN+rVV10": 1.01, "rev-vdW-DF2": 1.06, "optB88-vdW": 1.05, "HSE06-D3(BJ)": 1.1, "spread": "0.09 eV (9%)"}, "top_eV": {"r²SCAN+rVV10": 0.07, "rev-vdW-DF2": 0.3, "optB88-vdW": 0.15, "HSE06-D3(BJ)": 0.19, "spread": "0.23 eV"}, "reaction_energy_eV": {"r²SCAN+rVV10": -0.24, "rev-vdW-DF2": 0.01, "optB88-vdW": -0.17, "HSE06-D3(BJ)": -0.1, "spread": "0.25 eV (104%)"}, "vibrations": "calculated", "log10_prefactor_per_second_at_250_C": 12.1, "notes_on_the_results": {"doubts": ["By r²SCAN+rVV10 at 250 °C its product mostly falls back, so its rate rests on the assumed further step, and would be higher if that is quicker."]}}, "log10_rate_of_the_fastest_reaction_per_site_per_second": {"r²SCAN+rVV10": [-11.0, -11.4, -11.6], "rev-vdW-DF2": [-14.0, -13.8, -13.6], "optB88-vdW": [-11.9, -12.1, -12.2], "HSE06-D3(BJ)": [-12.7, -12.7, -12.7], "spread": [3.0, 2.4, 2.0]}}}, "co_reactant_on_the_clean_surface": {"Ru(0001)": {"cell": "1.01 nm², 64 atoms before the gas, 3×3 k-points and 510 eV", "doubts": ["Some of these results are doubtful; see the notes after them."], "whole_molecule": {"held_by": "2 bonds between its H and the face's Ru", "shortest_distances_Å": {"its H to the face's Ru": 1.7}, "its_most_stretched_bond": "H–H, by 28%", "bader_charge_of_the_bound_molecule_e": -0.07, "binding_energy_eV": {"r²SCAN+rVV10": -0.68, "rev-vdW-DF2": -0.51, "optB88-vdW": -0.43, "spread": "0.25 eV (37%)"}, "vibrations": "calculated", "desorption": {"log10_prefactor_per_second_at_250_C": 14.7, "log10_rate_constant_per_second": {"r²SCAN+rVV10": [7.1, 8.5, 9.5], "rev-vdW-DF2": [9.1, 10.2, 10.9], "optB88-vdW": [10.1, 11.0, 11.6], "spread": [3.0, 2.5, 2.1]}}}, "fastest_reaction_by_r²SCAN+rVV10_at_250_C": {"equation": "H₂ → H* + H*", "doubts": ["Some of these results are doubtful; see the notes after them."], "sort": "scission of its H–H bond", "lengths_at_its_top_Å": {"H–H, parting": 1.17}, "bader_charge_of_the_gas's_atoms_at_its_end_e": -0.56, "barrier_eV": {"r²SCAN+rVV10": 0.02, "rev-vdW-DF2": 0.03, "optB88-vdW": 0.04, "spread": "0.02 eV"}, "top_eV": {"r²SCAN+rVV10": -0.66, "rev-vdW-DF2": -0.48, "optB88-vdW": -0.38, "spread": "0.28 eV (42%)"}, "reaction_energy_eV": {"r²SCAN+rVV10": -1.38, "rev-vdW-DF2": -1.17, "optB88-vdW": -1.04, "spread": "0.34 eV (25%)"}, "vibrations": "calculated", "notes_on_the_results": {"doubts": ["By r²SCAN+rVV10 at 250 °C its H could return within a second, so its rate holds only if that H is carried off."]}}, "log10_rate_of_the_fastest_reaction_per_site_per_second": {"r²SCAN+rVV10": [6.3, 6.2, 6.2], "rev-vdW-DF2": [6.3, 6.2, 6.2], "optB88-vdW": [6.3, 6.2, 6.2], "spread": [0.0, 0.0, 0.0]}, "notes_on_the_results": {"doubts": ["The bound molecule has a bond far longer than in the gas (H–H, by 28%), so it's only loosely called whole."]}}}, "comparison": {"about": "These are calculated steps on ideal slabs, and no forecast of whether or where a film grows, even where the methods agree. A rule that we built on such steps called 22 of 50 published cases of selective deposition rightly (44%), where always saying “no selectivity” gets 25. What follows comes from the same states as the rates above. The precursor's uptake is how often an empty site gains it for at least a second. Where the bound molecule stays that long, every collision is assumed to count, less any that a calculated saddle before that state turns back. Otherwise it's the collisions times the chance of its likeliest reaction that leaves its central atom there. It has a range where a product can fall back or carry that atom off, or where the whole molecule, if it ignored its neighbours, would fill most sites but leaves within a second, as the further step that uses that state up takes a second or no time. Where r²SCAN+rVV10 has a by-product leave within that second, its calculated exit is the further step, and gives no range.", "log10_of_the_precursor's_uptake_on_Ru(0001)_over_that_on_fluorinated Al₂O₃": {"r²SCAN+rVV10": ["5.9 to 15.3", "5.6 to 15.7", "5.3 to 15.8"], "rev-vdW-DF2": ["8.7 to 18.3", "7.8 to 18.0", "7.2 to 17.8"], "optB88-vdW": ["6.9 to 16.2", "6.4 to 16.4", "6.0 to 16.4"], "spread": [3.0, 2.3, 2.0]}, "at_250_C": "By r²SCAN+rVV10, on Ru(0001) the precursor binds by 4.8 eV and stays, and is assumed to be taken up at every collision, which is an upper limit, as any barrier on its way in is left out. On fluorinated Al₂O₃ the precursor is taken up by reacting (F* + RuO₄ → RuO₄F*, bound by one of its O in the place of that F), at under 10^-10 s⁻¹, or at about 10^-1 s⁻¹ if that product, which can fall back, is used up at once. Its calculated uptake is at least tenfold faster on Ru(0001) by all 3 methods."}}